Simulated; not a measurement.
{"formula": "La2Pd4SbAs3", "space_group": "P-4m2", "property": "band gap", "method": {"name": "HSE06, without phonons or spin–orbit coupling, but for the values that name the coupling", "program": "our DFT code", "known_error": "In our tests HSE06 closed several narrow gaps, of up to 0.3 eV, and an optical one of 0.75 eV. A zero can also be false where the real crystal has a lower symmetry."}, "structure": {"cell": {"a": 4.471, "c": 10.28}, "sites": [["La", "2g", 0, 0.5, 0.236], ["Pd", "1a", 0, 0, 0], ["Pd", "1b", 0.5, 0.5, 0], ["Pd", "2g", 0, 0.5, 0.6335], ["Sb", "1c", 0.5, 0.5, 0.5], ["As", "1d", 0, 0, 0.5], ["As", "2g", 0, 0.5, 0.8732]], "relaxed_in": "r²SCAN", "starting_structure": "a calculated one from the Alexandria database"}, "values": {"band_gap_eV": 0.0, "band_gap_with_spin_orbit_eV": 0.0}, "ground_state": {"method": "r²SCAN", "program": "our DFT code", "energy_above_hull_meV_per_atom": 47, "band_gap_eV": 0.0, "band_gap_with_spin_orbit_eV": 0.0, "magnetic_order": "none"}, "repeats": [{"of": "relaxation and ground state", "report": ["VASP relaxed La₂Pd₄SbAs₃ again in r²SCAN, from our DFT code's structure but with its own starting spins, with VASP's own PAW files and energies of the elements. Our DFT code's values are in brackets.", "It has space group P-4m2, with a = 4.472 Å (4.471 Å), c = 10.275 Å (10.280 Å), and no atom shifted by more than 0.003 Å within the cell.", "Formation energy: −0.968 eV per atom (−0.965).", "Volume: 20.55 Å³ per atom (20.55).", "Gap in HSE06: 0.00 eV (0.00).", "Gap in r²SCAN: 0.00 eV (0.00)."], "run_times": {"this_calculation": ["The learned potential PET-OMat, finite-difference Hessian to precondition DFT's relaxation, 2 runs (10 atoms): 13 to 15 s each on 4 vCPUs (AMD EPYC).", "Our DFT code, HSE06 single point with band energies (10 atoms, 18 k-points, bands at 2 k-points): 12 s on 16 vCPUs (AMD EPYC)."]}}, {"of": "HSE06 with spin–orbit coupling", "report": ["HSE06 with spin–orbit coupling couldn't be repeated in VASP, which repeats only a gap that is there both with the coupling and without it."]}], "notes_on_the_results": {"notes": ["When HSE06 is made self-consistent with spin–orbit coupling, there is still no gap."]}, "run_times": {"this_property": ["Our DFT code, HSE06 single point with band energies (10 atoms, 72 k-points, bands at 7 k-points): 38 s on 16 vCPUs (AMD EPYC).", "Our DFT code, r²SCAN+SOC single point with band energies (10 atoms, 128 k-points, with a search for the band edges over many further k-points): 24 s on 16 vCPUs (AMD EPYC).", "Our DFT code, HSE06+SOC single point with band energies (10 atoms, 72 k-points, bands at 1 k-point): 2.4 min on 32 vCPUs (AMD EPYC).", "Together these used 94 vCPU-minutes."]}}